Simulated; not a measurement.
{"formula": "SrRh2Al2", "space_group": "P4/nmm", "property": "optical response and colour of a metal", "method": {"name": "r²SCAN", "program": "dft", "known_error": "In our tests on 21 metals, its reflectance near 633 nm missed the measured one by 4 percentage points in the median, but by 19 to 28 in copper, TiN and AuAl₂, and in an earlier test by 38 in VN."}, "notes": ["The spectrum is that of independent particles, without local fields or spin–orbit coupling. The free electrons' damping isn't calculated, but taken as 0.1 eV. The transitions between bands are smeared by 0.1 eV, and their lifetimes, which would smooth peaks and dips, are left out.", "A reflectance is a flat surface's at normal incidence, and the colour is that of its mirror reflection in daylight. They and ε are means over polarisations. The film is free-standing and has that mean ε, and the sunlight is AM1.5G. The sphere is far smaller than the wavelength, and a value for a range is a mean over photon energy.", "The lowest plasmon is taken as the first energy at which ε₁ rises through zero with an ε₂ under 2, or under 5 if that zero is sharp. The strongest peak of energy loss can lie far higher. Over 8 eV ε₁ often grazes zero, so the plasmon can be many eV wide, and another zero could have counted. Its energy hasn't been tested against measurement."], "caution": "The crystal's structure or ground state is in some doubt; see the notes after the results.", "values": {"unscreened_plasma_energy_of_free_electrons_eV": 3.54, "least_unscreened_plasma_energy_over_polarisations_eV": 2.3, "polarisation_of_plasmon_and_onset": "across c", "lowest_plasmon_eV": 13.7, "interband_onset_eV": null, "reflectance_percent": {"450 nm": 57, "550 nm": 59, "633 nm": 61, "650 nm": 62}, "permittivity_at_633_nm": {"ε1": -7.6, "ε2": 18}, "interband_ε2": {"0.5 eV": 74, "0.75 eV": 45, "1 eV": 39, "1.25 eV": 35, "1.5 eV": 27, "2 eV": 17, "3 eV": 9.3, "5 eV": 3.8}, "plasmonic_quality_−ε1/ε2_at_633_nm": 0.42, "colour_CIELAB": {"L*": 81, "a*": 1, "b*": 2, "C*": 2}, "sunlight_absorbed_by_an_opaque_piece_percent": 37, "daylight_through_a_10_nm_film_percent": 27, "width_of_hyperbolic_range_eV": 0.0, "absorption_of_a_small_sphere_in_water_um2_per_um3": {"400 to 700 nm": 20, "700 to 1350 nm": 4.9}, "mean_interband_ε2_from_800_to_2500_nm": 41}, "structure": {"origin_choice": 2, "cell": {"a": 4.349, "c": 10.062}, "sites": [["Sr", "2c", 0.25, 0.25, 0.2391], ["Rh", "2a", 0.75, 0.25, 0], ["Rh", "2c", 0.25, 0.25, 0.624], ["Al", "2b", 0.75, 0.25, 0.5], ["Al", "2c", 0.25, 0.25, 0.8843]], "relaxed_in": "r²SCAN", "starting_structure": "a calculated one from the Open Quantum Materials Database"}, "ground_state": {"method": "r²SCAN", "program": "dft", "energy_above_hull_meV_per_atom": 146, "magnetic_order": "none"}, "notes_on_the_results": {"notes": ["The free electrons' plasma energy is 3.54 eV (4.0 across c and 2.3 along c). The plasmon is given for light polarised across c, where the crystal conducts best. That polarisation's ε₁ first rises through zero at 5.68 eV, but with an ε₂ of 2.5 that is too damped to count as a plasmon. With such a loss a zero counts only if its width is under a fifth of its energy, and this one's width is 2.42 eV. The lowest zero that is sharp, or has little loss, is the plasmon at 13.70 eV.", "For light polarised across c, the ε₂ of the transitions between bands is already over 1 at 0.3 eV, the lowest energy that is looked at, so no onset is given. A clear window, in which it stays under 1 just above the plasmon, is looked for only where the plasmon lies under 5 eV.", "At 633 nm, depending on the polarisation, it reflects 59% across c and 66% along c, a contrast of 7 points.", "The absorption of a small sphere of it in water has no strong, clear peak between 0.5 and 5 eV, but rises to 88 μm² per μm³ by 5 eV. The sphere's plasmon needs ε₁ near −3.5 and a small ε₂.", "From 0.3 eV, the lowest energy that is looked at, to 1.13 eV, ε₁ is negative for one polarisation and positive for another, and that is the widest of several such stretches. But to count as hyperbolic it has to be larger in size than ε₂ in both, and no such range is 0.05 eV wide. Within that stretch it comes nearest at 0.93 eV, where ε is −12 + 34i across c and 16 + 46i along c.", "The remaining notes are on the crystal's structure and ground state.", "Another structure of this formula, one built by analogy with a form of SrRh₂Ga₂, in space group Fddd, lies 22 meV per atom below the crystal."]}, "run_times": {"this_property": ["r²SCAN single point with independent-particle optics (10 atoms, 294 k-points, 147-point k-mesh for the optics, 138 bands, k·p interpolation between the k-points): 2.2 min on 4 vCPUs (Intel Xeon)."]}}